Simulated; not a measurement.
{"formula": "RbGeAs", "space_group": "R3m", "property": "band gap", "method": {"name": "HSE06, without phonons or spin–orbit coupling, but for the values that name the coupling", "program": "dft", "known_error": "In our tests on 27 semiconductors to which it gave under 1 eV, HSE06 missed the measured gap by 0.2 eV on average."}, "notes": ["HSE06's band edges were sought on its k-mesh, at points where the ground state's bands lie at or near their edges, and where its own levels pointed to a narrower gap. So a place that symmetry doesn't fix is usually taken from those bands, and is only rough.", "Coordinates of k are in the reciprocal axes of the conventional cell."], "values": {"band_gap_eV": 0.69, "gap_type": "indirect", "valence_top_at": "near k = (0.02, 0.05, 1.48)", "conduction_bottom_at": "zone-boundary point k = (0, 0, 1.5)", "least_direct_gap_eV": 0.72, "least_direct_gap_at": "zone-boundary point k = (0, 0, 1.5)", "band_gap_with_spin_orbit_eV": 0.64}, "structure": {"cell": {"a": 3.906, "c": 19.409}, "sites": [["Rb", "3a", 0, 0, 0], ["Ge", "3a", 0, 0, 0.4737], ["As", "3a", 0, 0, 0.2014]], "relaxed_in": "r²SCAN+rVV10", "starting_structure": "a calculated one from the Alexandria database"}, "ground_state": {"method": "r²SCAN+rVV10", "program": "dft", "energy_above_hull_meV_per_atom": 58, "band_gap_eV": 0.46, "magnetic_order": "none"}, "notes_on_the_results": {"notes": ["At their nearest, the two edges' k-points lie 0.12 Å⁻¹ apart.", "The gap with spin–orbit coupling is HSE06's, less the 0.05 eV that the coupling takes from the gap in r²SCAN on this structure."]}, "run_times": {"this_property": ["HSE06 single point with band energies (3 atoms, 196 k-points, bands at 3 k-points): 17 s on 16 vCPUs (Intel Xeon).", "r²SCAN single point, 2 runs (3 atoms): 4 s (108 k-points) and 6 s (500 k-points) on 4 vCPUs (Intel Xeon).", "r²SCAN single point with band energies, 2 runs (3 atoms, 256 k-points): 7 s (bands at 23 k-points) and 8 s (bands at 156 k-points) on 4 vCPUs (Intel Xeon).", "r²SCAN+SOC single point with band energies (3 atoms, 196 k-points, with a search for the band edges over many further k-points): 17 s on 4 vCPUs (Intel Xeon).", "Together these used 7.3 vCPU-minutes.", "Of these, the runs added for a study of the band edges with spin–orbit coupling (methods run: r²SCAN, r²SCAN+SOC) used 2.8 vCPU-minutes.", "A calculation may also rest on runs that weren't added for it."]}}